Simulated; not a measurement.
{"formula": "K2Li12Te7", "space_group": "P-3", "property": "orbital make-up of the electronic states", "method": {"name": "r²SCAN, with Löwdin's projections of the states", "program": "our DFT code", "known_error": "In our tests on 61 crystals, our DFT code and VASP agreed within 0.05 eV on a centre and 1 point on a share nine times in ten, but another choice of orbitals often changes a share by 10 to 60% of itself, and typically moves a centre by 0.1 eV, or by 0.3 for an early metal's d and 0.7 for a metal's p."}, "notes": ["Our DFT code projects the states on free atoms' orbitals, made orthogonal by Löwdin's method, and our own script averages over energy, so counts and shares are approximate.", "A shell's centre is the mean energy of the middle 80% of its filled states, over all its element's atoms, and its marks are the means around their 10% and 90% points. Its count includes its share of the bonds, so a formally empty shell has one too.", "Energies are from the valence-band top, and states are counted down to −17 eV. A shell may have gaps between its marks, so its centre is a mean and needn't be a level. Weight in a distant band can pull a mark far out, and the centre too.", "The shares of the highest filled and the lowest empty state are means over any states that are degenerate with them. Those within 0.3 eV can differ, since a flatter band nearby can outweigh that state.", "These states are calculated without spin–orbit coupling, which would split Te 5p.", "The remaining notes are on the crystal's structure and ground state.", "The gap in r²SCAN is typically 20 to 30% too narrow, by our tests."], "caution": "Some of these results are doubtful; see the notes after them.", "structure": {"cell": {"a": 11.35, "c": 4.512}, "sites": [["K", "2d", "1/3", "2/3", 0.2448], ["Li", "6g", 0.0532, 0.4302, 0.7508], ["Li", "6g", 0.1146, 0.2543, 0.2368], ["Te", "1a", 0, 0, 0], ["Te", "6g", 0.1099, 0.7035, 0.7426]], "relaxed_in": "r²SCAN", "starting_structure": "a calculated one from the Alexandria database"}, "values": {"filled_shells": {"K 3p": {"electrons_per_atom": 6.0, "centre_eV": -14.3, "lower_mark_eV": -14.3, "upper_mark_eV": -14.2}, "Te 5s": {"electrons_per_atom": 1.8, "centre_eV": -10.36, "lower_mark_eV": -10.6, "upper_mark_eV": -9.6}, "Te 5p": {"electrons_per_atom": 5.3, "centre_eV": -1.9, "lower_mark_eV": -3.0, "upper_mark_eV": -0.8}}, "shares_within_0.3_eV_of_the_valence_band_top_percent": {"Te 5p": 96, "the rest": 4}, "shares_within_0.3_eV_of_the_conduction_band_bottom_percent": {"Te 5p": 3, "Te 5s": 2, "the rest": 95}, "shares_of_the_highest_filled_state_percent": {"Te 5p": 96, "the rest": 4}, "shares_of_the_lowest_empty_state_percent": {"Te 5s": 2, "Te 5p": 2, "the rest": 97}}, "ground_state": {"method": "r²SCAN", "program": "our DFT code", "energy_above_hull_meV_per_atom": 23, "magnetic_order": "none"}, "notes_on_the_results": {"notes": ["The highest energy at which K 3p holds most of the states is −14.21 eV, and the next band begins 3.35 eV above that.", "The rest of the states lies in shells that aren't named, such as most elements' outer s, or in no orbital, as between the atoms. At the conduction-band bottom it is so large that the named shells are a poor description. Most metals' empty p shells aren't projected on, so their neighbours' counts and shares take in part of that weight."]}, "run_times": {"this_property": ["Our DFT code, r²SCAN single point with density of states (21 atoms, 54 k-points, 432-point k-mesh for the density of states): 42 s on 16 vCPUs (Intel Xeon)."]}}